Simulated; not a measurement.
{"formula": "Co2B", "space_group": "I4/mcm", "property": "electric field gradients and quadrupole couplings", "method": {"name": "r²SCAN", "program": "dft", "known_error": "In our tests on 74 crystals, none a known magnet or with a U, 83 quadrupole couplings lay typically 10% from the measured ones, but small ones can be far off, and in four salts with nearly degenerate d orbitals Fe's Mössbauer splittings were mostly 1.6 to 3 times too large."}, "notes": ["The gradients are for atoms at rest. Vzz is the tensor's principal value of largest size. A coupling is the size of eQVzz/h, for the isotope's tabulated quadrupole moment Q (Stone, IAEA, INDC(NDS)-0833, 2021).", "The gradients are those of the magnetic state, whose order, uneven filling of the orbitals or slight distortion can give a site a gradient or an asymmetry that the structure's symmetry forbids. Where it makes a site's atoms differ, the largest is given. An NQR line leaves out the hyperfine field of that order, which would split it.", "The remaining notes are on the crystal's structure and ground state.", "r²SCAN puts the magnetic metals Cr, Fe and Co too low in energy beside many of their compounds, so one that has been made can seem unstable, most of all where that element is among its competing phases.", "r²SCAN can give a metal moments that are too large, or that the real one lacks, and can choose the wrong order."], "caution": "Some of these results are doubtful; see the notes after them.", "values": {"sites": {"Co": {"Vzz_1e21_V_per_m2": 2.89, "asymmetry": 0.51, "isotope": "59Co", "quadrupole_coupling_size_MHz": 29.4, "highest_NQR_line_MHz": 6.13}, "B": {"Vzz_1e21_V_per_m2": 0.71, "asymmetry": 0.0, "Vzz_axis": "along c (towards a neighbouring B)", "isotope": "11B", "quadrupole_coupling_size_MHz": 0.695, "highest_NQR_line_MHz": 0.347}}}, "structure": {"cell": {"a": 4.925, "c": 4.256}, "sites": [["Co", "8h", 0.1688, 0.6688, 0], ["B", "4a", 0, 0, 0.25]], "relaxed_in": "r²SCAN", "starting_structure": "a measured one from the Crystallography Open Database"}, "ground_state": {"method": "r²SCAN", "program": "dft", "energy_above_hull_meV_per_atom": 9, "magnetic_order": "ferromagnetic"}, "notes_on_the_results": {"notes": ["By Löwdin's projections, B's p orbital along the axis of Vzz holds 0.82 electrons, and the two across it 1.01 each on average. These counts move charge from anions to cations, so they compare only between sites with like neighbours, and to about 0.03 electron. So small an imbalance says little about the gradient.", "At Co, a coarser mesh of k-points may change the gradient by up to a quarter, or by 0.04 × 10²¹ V/m² where it is small."]}, "run_times": {"this_property": ["r²SCAN single point with electric field gradients, 2 runs (6 atoms, spin-polarised): 14 s (16×16×16 k-mesh) and 42 s (20×20×20 k-mesh) on 16 vCPUs.", "r²SCAN single point (6 atoms, 12×12×12 k-mesh, spin-polarised): 50 s on 4 vCPUs (AMD EPYC).", "Together these used 18 vCPU-minutes."]}}